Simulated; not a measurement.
{"formula": "Sr2SnSe3", "space_group": "Immm", "property": "Seebeck coefficient against doping and temperature", "of": {"carriers": "holes"}, "method": {"name": "Boltzmann equation at a constant relaxation time, on HSE06's bands with spin–orbit coupling, as our own script fitted them to its levels and r²SCAN's", "program": "The DFT code and BoltzTraP2 26.3.1", "known_error": "In our only tests with gaps over 1 eV in r²SCAN, on three oxides and TiCoSb, whose gaps reach 2.2 eV, it fell short of all 14 measured coefficients, typically by a third."}, "notes": ["BoltzTraP2 interpolated the bands from 672 k-points that symmetry leaves distinct, and misses further points near the edges by about 1 meV.", "Each mass is that of one parabolic band with as many holes and the same conductivity or Seebeck coefficient.", "While one sign of carrier conducts, the coefficient depends on how the relaxation time changes with energy, and not on its length. The second set of values has scattering in proportion to the density of states, which in doped crystals missed measurements by more, nearly always falling short, and sometimes had the wrong sign.", "The highest power factor is sought among the dopings of 10¹⁷ to 10²¹ per cm³ that give the coefficient the carriers' own sign, and leave the Fermi level within 0.5 eV of the gap.", "Doping only moves the Fermi level in the static crystal's bands, which is crude at 10²¹ per cm³. Phonon drag and polarons are left out, and whether the crystal can be so doped or so heated isn't calculated.", "The remaining notes are on the crystal's structure and ground state.", "The gap in r²SCAN+rVV10 is typically 20 to 30% too narrow, by our tests."], "caution": "Some of these results are doubtful; see the notes after them.", "structure": {"cell": {"a": 4.367, "b": 6.161, "c": 13.13}, "sites": [["Sr", "4i", 0, 0, 0.3341], ["Sn", "2a", 0, 0, 0], ["Se", "2d", 0.5, 0, 0.5], ["Se", "4j", 0.5, 0, 0.1638]], "relaxed_in": "r²SCAN+rVV10", "starting_structure": "a calculated one from the Alexandria database"}, "values": {"net_doping_per_cm3": [1e+18, 1e+19, 1e+20, 1e+21], "seebeck_coefficient_microvolt_per_K": {"300 K": [619, 421, 225, 51], "600 K": [679, 480, 282, 80], "900 K": [702, 504, 305, 97]}, "seebeck_coefficient_with_scattering_by_density_of_states_microvolt_per_K": {"300 K": [595, 398, 208, 71], "600 K": [679, 481, 285, 97], "900 K": [710, 512, 314, 108]}, "seebeck_coefficient_by_axis_microvolt_per_K": {"a": {"300 K": [605, 406, 203, 17], "600 K": [645, 446, 247, 58], "900 K": [680, 482, 284, 104]}, "b": {"300 K": [622, 423, 228, 52], "600 K": [680, 482, 284, 80], "900 K": [704, 505, 306, 97]}, "c": {"300 K": [562, 364, 168, 15], "600 K": [622, 424, 226, 52], "900 K": [665, 466, 270, 100]}}, "conductivity_over_relaxation_time_1e18_per_ohm_m_s": {"300 K": [0.076, 0.76, 7.5, 70], "600 K": [0.072, 0.72, 7.1, 66], "900 K": [0.068, 0.67, 6.7, 60]}, "conductivity_over_relaxation_time_by_axis_1e18_per_ohm_m_s": {"a": {"300 K": [0.0066, 0.066, 0.65, 3.2], "600 K": [0.005, 0.05, 0.48, 3.0], "900 K": [0.0041, 0.041, 0.4, 2.9]}, "b": {"300 K": [0.21, 2.1, 21, 200], "600 K": [0.21, 2.1, 21, 190], "900 K": [0.2, 2.0, 19, 180]}, "c": {"300 K": [0.0071, 0.07, 0.6, 2.1], "600 K": [0.0042, 0.041, 0.38, 2.0], "900 K": [0.0031, 0.031, 0.29, 2.0]}}, "undoped_seebeck_coefficient_microvolt_per_K": {"900 K": -339}, "undoped_seebeck_coefficient_with_scattering_by_density_of_states_microvolt_per_K": {"900 K": -709}, "undoped_seebeck_coefficient_by_axis_microvolt_per_K": {"a": {"900 K": -533}, "b": {"900 K": -339}, "c": {"900 K": 271}}, "undoped_conductivity_over_relaxation_time_1e18_per_ohm_m_s": {"900 K": 0.00055}, "undoped_conductivity_over_relaxation_time_by_axis_1e18_per_ohm_m_s": {"a": {"900 K": 4.5e-05}, "b": {"900 K": 0.0016}, "c": {"900 K": 1.4e-05}}, "undoped_carriers_of_each_sign_per_cm3": {"900 K": 2800000000000000.0}, "fermi_level_below_the_valence_band_top_eV": {"300 K": [-0.13, -0.07, 0.0, 0.13], "600 K": [-0.3, -0.18, -0.05, 0.13], "900 K": [-0.49, -0.31, -0.12, 0.13]}, "conductivity_mass_in_electron_masses": {"300 K": [0.37, 0.37, 0.37, 0.4], "600 K": [0.39, 0.39, 0.39, 0.43], "900 K": [0.42, 0.42, 0.42, 0.47]}, "seebeck_mass_in_electron_masses": {"300 K": [2.6, 2.6, 2.6, 1.7], "600 K": [2.1, 2.1, 2.0, 1.4], "900 K": [1.7, 1.7, 1.6, 1.2]}, "highest_power_factor_over_relaxation_time_1e10_W_per_m_K2_s": {"300 K": 43, "600 K": 74, "900 K": 87}, "doping_at_that_power_factor_per_cm3": {"300 K": 2e+20, "600 K": 3e+20, "900 K": 4e+20}, "seebeck_coefficient_at_that_power_factor_microvolt_per_K": {"300 K": 163, "600 K": 179, "900 K": 186}, "gap_of_these_bands_eV": 1.79}, "ground_state": {"method": "r²SCAN+rVV10", "program": "dft", "energy_above_hull_meV_per_atom": 38, "magnetic_order": "none"}, "notes_on_the_results": {"notes": ["The bands are r²SCAN's, corrected by a fit to HSE06's own levels at 45 k-points. Near the edges the fit misses a point that is left out of it by about 2 meV, on average.", "The bands have a gap of 1.79 eV, against a gap of 1.50 eV in r²SCAN with spin–orbit coupling.", "Within 0.3 eV of their top, the valence bands have maxima at the zone-boundary point k = (0, 0.5, 0.5) (2 valleys). Here k is in the reciprocal axes of the conventional cell. Valleys with a barrier of under 15 meV between them count as one.", "The undoped values hang on the gap, and the coefficient above all on the assumption that electrons and holes have the same relaxation time. At 900 K they hold only for a perfect crystal, since a real one's defects can outnumber so few carriers. At 900 K the coefficient can be tens of μV/K off, since the sums count no state over 18 kT from the Fermi level. At 300 and 600 K the gap is too wide for the sums to give them.", "The values without an axis are for grains of all orientations side by side. It can conduct under 5% as well along a and along c as it does at best, so the coefficient there is of little use."]}, "run_times": {"this_property": ["r²SCAN single point, 2 runs (6 atoms): 7 s (48 k-points) and 9 s (240 k-points) on 4 vCPUs (AMD EPYC).", "r²SCAN single point with band energies, 3 runs (6 atoms, 48 k-points): from 7 s (bands at 15 k-points) to 13 s (bands at 80 k-points) on 4 vCPUs (AMD EPYC), summing to 29 s.", "r²SCAN+SOC single point with band energies, 6 runs (6 atoms, 48 k-points): from 5 s (bands at 48 k-points) to 36 s (bands at 131 k-points) on 16 vCPUs, summing to 1.9 min.", "r²SCAN+SOC single point with band energies, 3 runs (6 atoms, 48 k-points): from 14 s (bands at 4 k-points) to 29 s (bands at 11 k-points) on 4 vCPUs, summing to 58 s.", "Gaussian-process model of a hybrid's correction to the bands, 3 runs: 1 to 2 s each on 4 vCPUs (AMD EPYC), summing to 4 s.", "HSE06+SOC single point with band energies, 2 runs (6 atoms, 32 k-points, light settings): 39 s (bands at 15 k-points) and 87 s (bands at 19 k-points) on 16 vCPUs.", "BoltzTraP2, band interpolation and Boltzmann transport (6 atoms, 5 bands, 672 irreducible k-points): 22 s on 4 vCPUs (AMD EPYC).", "BoltzTraP2, band interpolation and search for valleys (6 atoms, 5 bands, 672 irreducible k-points): 19 s on 4 vCPUs (AMD EPYC).", "Together these used 75 vCPU-minutes."]}}